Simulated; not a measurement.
{"title": "HBr breaking the Si–Ge back bond of (*Ge)(*GeH)(*Si)Si(OH), on Si₀.₅Ge₀.₅(100), with OH on each dimer's Si and H on its Ge, on alternate sides of the row, at site 2", "sort": "cleavage of a back bond", "process": "chemical etching, by neutral molecules or atoms in a vacuum, with no ions, light or solvent", "equation": "(*Ge)(*GeH)(*Si)Si(OH) + HBr(g) → (*GeH)(*Si)SiBr(OH) + *GeH", "notation": "A star marks an atom that is bound to the rest of the solid, a dot a dangling bond, and (g) one molecule or atom in the gas.", "surface": "Si₀.₅Ge₀.₅(100), with OH on each dimer's Si and H on its Ge, on alternate sides of the row.", "molecules": ["HBr, hydrogen bromide"], "series": [{"series": "A molecule breaks one of a surface atom's bonds (the proton's relay: none; the surface: Si₀.₅Ge₀.₅(100), with OH on each dimer's Si and H on its Ge, on alternate sides of the row; the site: 2; the bond: to *Ge (a back bond); the atom's end groups: (OH); the atom's bonds to the solid: 3)", "what_changes": "the etchant", "here": "HBr"}, {"series": "A molecule breaks one of a surface atom's bonds (the etchant: HBr; the proton's relay: none; the surface: Si₀.₅Ge₀.₅(100), with OH on each dimer's Si and H on its Ge, on alternate sides of the row; the site: 2; the atom's end groups: (OH); the atom's bonds to the solid: 3; the kind of bond: one to the solid)", "what_changes": "the bond", "here": "to *Ge (a back bond)"}, {"series": "A molecule breaks one of a surface atom's bonds (the etchant: HBr; the proton's relay: none; the atom's end groups: (OH); the atom's bonds to the solid: 3; the kind of bond: one to the solid)", "what_changes": "the surface and its site, and where an atom has unlike bonds the one that breaks", "here": "Si₀.₅Ge₀.₅(100), with OH on each dimer's Si and H on its Ge, on alternate sides of the row; site 2; (*Ge)(*GeH)(*Si)Si(OH); bond to *Ge (a back bond)"}], "method": {"slab": "The slab was cut from the bulk crystal, with 7 atomic layers and an H-capped back. The lowest 2 layers and their H are held. The best arrangements from annealing with the learned potential PET-MAD-S were at most 0.01 eV lower in DFT. For this record DFT relaxed all but the 32 held atoms of the slab's 84 (Ge₂₈Si₂₈H₂₄O₄), in a periodic cell of 11.07 by 11.07 Å at 90° (1.22 nm²) that is 27.5 Å high. The cell's sides and the held atoms' places were set beforehand, with our DFT code, another plane-wave PAW code.", "dft": "Plane-wave PAW DFT in VASP 6.6.1, with a cutoff of 500 eV, a 2×2 mesh of k-points shifted from Γ by 0.5 and 0.5 of a step, Gaussian smearing of 0.01 eV and a dipole correction. Each gas is one molecule in a box, at the same cutoff. The PAW datasets are VASP's Br_GW, Ge_GW, Ge_d, H_GW, O_GW_new and Si, whose projectors are applied in real space on slabs. Of an element's two, the one with the d shell as valence is for its atoms in the bonds that the search named, those that leave, those bound to N, O or F before the step, and a gas's. Structures were converged on r²SCAN+rVV10's own forces, to 0.03 eV/Å unless a doubt says otherwise, by our optimiser, in which a learned potential only chooses the next point. Each energy is then a single point from a fresh start, with its total moment held at a whole number. Where a closed shell on a slab had orbitals that polarise easily, or a narrow gap, a start with opposed moments was tried too, and a triplet if that won, if the gap was narrow or, in r²SCAN+rVV10, if one atom had filled and empty levels close together. A molecule with a small gap was tried at other total moments. Other methods began from r²SCAN+rVV10's moments, and on a slab kept an open shell's total. The lowest state is given, and that search can miss a lower one. The values in HSE06-D3(BJ), rev-vdW-DF2 and RPBE are such single points on r²SCAN+rVV10's structures, and not those methods' own minima or saddles. RPBE has no dispersion term, so can put a state that dispersion binds, as it does a large adsorbed molecule, far too high. Short launches in RPBE start each run, seed its spins, and print the charges of r²SCAN+rVV10's orbitals, which they then hold still. Their energies and forces, of which VASP can warn, aren't used. HSE06's exact exchange is on VASP's coarser grid (PRECFOCK = Fast), which by an estimate puts about 1% of such cases off by 0.02 to 0.05 eV, or over 10% of a small value.", "search": "Paths were searched with the potential PET-MAD (PET-MAD-S 1.6, learned from r²SCAN without spin), with D3(BJ) added. From 1 choice of reacting atoms it relaxed 169 poses with the bonds half made, tried to climb from 23 of them to saddles, and drove the bonds from 42 other starts, and found 2 paths, repeats included. 2 of the lowest paths were then tried in DFT. The record gives one that runs downhill from the gas if there is one, and otherwise the lowest, preferring those without side reactions. Each saddle has a negative curvature in DFT, and was followed down on both sides. A lower path, or another reaction altogether, may exist. Any barrier between the gas and the path's start wasn't searched for in DFT. Beside those counts, a second search from 34 new starts, with another learned potential, offered DFT one further path. The lowest product was also sought by a second search, from new starts.", "clusters": "A value “on a cluster” is the slab's in HSE06-D3(BJ), plus the named method's less HSE06-D3(BJ)'s on H19BrGe6OSi4, which is cut from each structure around the reacting atoms, with H on its 15 cut bonds. A gas is its own cluster. Those runs are PySCF's, all-electron and scalar-relativistic (X2C), with density fitting and no counterpoise correction. The functionals are in x2c-TZVPPall with added diffuse functions, and the VV10 and rVV10 terms are evaluated on densities that were converged without them. Whatever the cluster leaves out, such as most of a molecule's binding by dispersion, stays the hybrid's. In six steps of deposition, ωB97M-V's values on a cluster lay a mean 0.07 eV (6%) from its values on the whole slab in our DFT code, mostly binding more, and 0.19 eV (25%) for one adsorption.", "zero_point_terms": "They are harmonic, from the vibrations of 13 atoms at and around the reacting bonds, with all the others held. DFT's are from central differences of 0.03 Å, which soften the turning of an X–H, so that a free H₂'s or HF's reads up to about 200i cm⁻¹. "}, "known_errors": ["Where 17 saddles from the same search were set against experiments, mostly for small molecules on silicon and metals, r²SCAN+rVV10's energy from the gas was off by 0.38 eV on average (70% of their mean size), and too low in 16. Against seven measured activation energies of eliminations from silanes, halodisilanes and germanes in the gas, r²SCAN+rVV10 with zero-point terms was off by 0.18 eV on average (8%), and missed our mark on the changes between like reactions (0.28 eV off, or about 100% of their mean size). On those molecules ωB97M-V (7%) and CCSD(T) (5%) met our marks. The highest step of one atom's removal didn't predict the measured activation energies of eight whole etches of Si and SiO₂, and missed our mark. Three of those, all by halogens or their atoms, had a stage for which no path to a stable product was found, and the other five were off by 0.8 eV on average (about 80%). These checks, and any counts of repeated searches, are from calculations in our DFT code, another code. The quickest 26 of 28 steps that were searched afresh in both codes had the same sort of outcome, though in one a search found only a part of the path. Their r²SCAN+rVV10 barriers and other energies differed by a mean 0.018 eV (under 2%), and by at most 0.05 eV but for two reaction energies (0.13 and 0.28 eV), whose searches probably found different products. The other 2 weren't compared.", "In a random 44 steps with a whole barrier, a harder search from another seed moved that by a mean 0.04 eV (3%), and lowered no highest saddle by over 0.05 eV, but in two it found only a barrier 0.3 or 0.5 eV (5 or 48%) higher. Of eight with a partial or stray path, it lowered one by 1.05 eV (75% of those barriers' mean). Of 11 with no barrier, it gave a saddle in one. ", "Energies are electronic ones, extrapolated to no smearing, with no zero-point, thermal or entropy terms and no spin–orbit coupling. They hold for this slab and coverage, and the slab's size wasn't varied for this case."], "doubts": ["The alloy is one random arrangement, with each layer half Ge and every dimer Si–Ge, whereas Ge gathers at a real face.", "Some of these results are doubtful; see the notes after them."], "reacting_bonds": {"mechanism_searched": "The reacting Si atom gains Br, and the Ge atom from which it parts gains H.", "site_and_mechanism": "directly", "bonds_to_form": ["Si49–Br85", "Ge41–H86"], "bonds_to_break": ["Br85–H86", "Si49–Ge41"]}, "values": [{"quantity": "barrier", "definition": "The path reached no stable product, so the barrier is unknown.", "eV": null}, {"quantity": "adsorption energy", "definition": "The energy of the adsorbed complex less that of the reactants apart. It's negative where the gas binds, before it reacts. Only places near the reacting sites were searched.", "eV": {"r²SCAN+rVV10": -0.48, "HSE06-D3(BJ)": -0.52, "rev-vdW-DF2": -0.48, "RPBE": -0.11, "ωB97M-V on a cluster": -0.43}, "agreement": "The slab's 3 methods with dispersion agree on the sign, and span 0.04 eV, or 8% of r²SCAN+rVV10's value. RPBE, without dispersion, has the same sign as r²SCAN+rVV10.", "zero_point_term_to_add_eV": {"r²SCAN+rVV10": 0.05}}, {"quantity": "reaction energy to the lowest product found", "definition": "The same equation's energy, to the lowest product of a separate search over sites and conformers, which a learned potential proposed and DFT relaxed. No path to that product was calculated. Its route or site: directly. In it Ge41 is bonded to H86, Ge36, Ge33 and Ge56; Si49 is bonded to O73, Br85, Si42 and Ge52; Br85 is bonded to Si49; H86 is bonded to Ge41.", "eV": {"r²SCAN+rVV10": -0.43, "HSE06-D3(BJ)": -0.41, "rev-vdW-DF2": -0.38, "RPBE": 0.21}, "agreement": "The slab's 3 methods with dispersion agree on the sign, and span 0.05 eV, or 12% of r²SCAN+rVV10's value. RPBE, without dispersion, has the opposite sign to r²SCAN+rVV10."}], "notes": ["No rate is given, since the barrier or the vibrations that were calculated don't support one."], "states": {"about": "All of these are r²SCAN+rVV10's, unless a key names another method. An atom's number is its place in the cell, and a bonded neighbour is any atom within about 1.3 times the sum of the covalent radii, which at a saddle can be a mere contact. Energies count from the surface before the step, with any arriving gas far away. An imaginary wavenumber is from DFT's curvature along a direction that the optimiser's model gave, so its size is roughly a lower limit. Stiff vibrations are the harmonic ones above 1300 cm⁻¹, of the atoms around the reacting bonds alone. A slab's gap and edges are those of the whole thin slab at its k-points, surface states and underside included, so they aren't the material's own. Those points omit Γ, so they can overstate even the slab's gap, and serve only to compare states. Where a molecule has no bound empty level, its LUMO is a state of its box. The dipole is the whole cell's, and is positive where its positive end is on top. Bader's charges are left out where their basins were doubtful, and on a slab with covalent bonds between like atoms, where their signs can mislead. Hirshfeld's are on another scale, and are usually several times smaller. ", "in_order": [{"state": "the surface before the step", "is": "a minimum", "lengths_Å": {"Si49–Ge41": 2.39}, "stiff_vibrations_per_cm": [2053, 2065, 3799], "bonded_neighbours_Å": {"Ge41": "Si49 2.39, Ge36 2.44, Ge56 2.45, Ge33 2.45", "Si49": "O73 1.66, Si42 2.36, Ge41 2.39, Ge52 2.47"}, "hirshfeld_charges_e": {"Ge41": -0.01, "Si49": 0.18}, "gap_eV": {"r²SCAN+rVV10": 1.49, "HSE06-D3(BJ)": 1.89}, "band_edges_from_the_vacuum_eV": {"r²SCAN+rVV10": {"highest_filled": -4.72, "lowest_empty": -3.24}, "HSE06-D3(BJ)": {"highest_filled": -5.0, "lowest_empty": -3.11}}, "dipole_e_Å": 0.22}, {"state": "the arriving gas", "is": "a molecule of HBr", "lengths_Å": {"Br85–H86": 1.42}, "stiff_vibrations_per_cm": [2650], "bonded_neighbours_Å": {"Br85": "H86 1.42", "H86": "Br85 1.42"}, "hirshfeld_charges_e": {"Br85": -0.09, "H86": 0.09}, "homo_lumo_gap_eV": {"r²SCAN+rVV10": 6.77, "HSE06-D3(BJ)": 7.31}}, {"state": "the adsorbed complex", "is": "a minimum off the path, the lowest that was found with the gas whole, which may lie at another site", "energy_eV": -0.48, "lengths_Å": {"Br85–H86": 1.48, "H86–O73": 1.63, "Br85–H80": 2.45}, "stiff_vibrations_per_cm": [1938, 2068, 2071, 3764], "bonded_neighbours_Å": {"O73": "H74 0.96, Si49 1.69", "H80": "O79 0.97", "Br85": "H86 1.48", "H86": "Br85 1.48"}, "hirshfeld_charges_e": {"O73": -0.24, "H80": 0.11, "Br85": -0.09, "H86": 0.06}, "gap_eV": {"r²SCAN+rVV10": 1.47, "HSE06-D3(BJ)": 1.87}, "dipole_e_Å": -0.01}, {"state": "the path's start", "is": "a minimum", "energy_eV": -0.45, "lengths_Å": {"Si49–Br85": 4.1, "Ge41–H86": 3.95, "Br85–H86": 1.48, "Si49–Ge41": 2.39}}, {"state": "saddle 1", "is": "a saddle", "energy_eV": 0.88, "lengths_Å": {"Si49–Br85": 3.29, "Ge41–H86": 1.85, "Br85–H86": 2.12, "Si49–Ge41": 2.44}, "angles_deg": {"H86–Br85–Si49": 56, "Ge41–Si49–Br85": 81, "Br85–H86–Ge41": 144, "Si49–Ge41–H86": 78}, "imaginary_wavenumber_per_cm": 568, "stiff_vibrations_per_cm": [2070, 2136, 3792], "bonded_neighbours_Å": {"Ge41": "H86 1.85, Si49 2.44, Ge36 2.46, Ge33 2.48, Ge56 2.78", "Si49": "O73 1.65, Si42 2.36, Ge41 2.44, Ge52 2.46", "Br85": "none", "H86": "Ge56 1.79, Ge41 1.85"}, "hirshfeld_charges_e": {"Ge41": 0.05, "Si49": 0.19, "Br85": -0.21, "H86": -0.02}, "gap_eV": {"r²SCAN+rVV10": 1.38, "HSE06-D3(BJ)": 1.79}, "dipole_e_Å": -0.33, "other_bonds_since_the_reactants": "Ge56–H86 formed"}, {"state": "intermediate 1", "is": "a minimum", "energy_eV": 0.53, "lengths_Å": {"Si49–Br85": 3.22, "Ge41–H86": 1.7, "Br85–H86": 3.08, "Si49–Ge41": 2.41}, "other_bonds_since_the_reactants": "Ge56–H86 formed, and Ge41–Ge56 parted"}, {"state": "saddle 2", "is": "a saddle", "energy_eV": 0.91, "lengths_Å": {"Si49–Br85": 2.36, "Ge41–H86": 1.75, "Br85–H86": 2.94, "Si49–Ge41": 2.7}, "angles_deg": {"H86–Br85–Si49": 84, "Ge41–Si49–Br85": 83, "Br85–H86–Ge41": 88, "Si49–Ge41–H86": 104}, "stiff_vibrations_per_cm": [1692, 2077, 2087, 3719], "bonded_neighbours_Å": {"Ge41": "H86 1.75, Ge36 2.47, Ge33 2.47, Si49 2.70", "Si49": "O73 1.67, Br85 2.36, Ge52 2.43, Ge41 2.70, Si42 2.49", "Br85": "Si49 2.36", "H86": "Ge56 1.63, Ge41 1.75"}, "hirshfeld_charges_e": {"Ge41": 0.07, "Si49": 0.19, "Br85": -0.14, "H86": -0.07}, "gap_eV": {"r²SCAN+rVV10": 1.2, "HSE06-D3(BJ)": 1.59}, "dipole_e_Å": -0.12, "other_bonds_since_the_reactants": "Ge56–H86 formed, and Ge41–Ge56 parted"}, {"state": "intermediate 2", "is": "a minimum", "energy_eV": 0.62, "lengths_Å": {"Si49–Br85": 2.35, "Ge41–H86": 1.77, "Br85–H86": 3.16, "Si49–Ge41": 2.63}, "other_bonds_since_the_reactants": "Ge56–H86 formed, and Ge41–Ge56 parted"}, {"state": "the path's end", "is": "no minimum, but the point to which the atoms were dragged", "energy_eV": 0.68, "lengths_Å": {"Si49–Br85": 2.29, "Ge41–H86": 1.75, "Br85–H86": 3.16, "Si49–Ge41": 3.02}, "other_bonds_since_the_reactants": "Ge56–H86 formed, and Ge41–Ge56 parted"}]}, "structures": {"about": "Positions in Å of the reacting groups and the atoms that hold them, with the vacuum along +z. The minima and saddles are r²SCAN+rVV10's. The slab is periodic in its plane, so two bonded atoms may be printed a cell apart.", "the path's start": "Ge33 2.73 5.49 12.62; Ge36 5.54 2.77 12.39; Ge41 4.21 4.08 13.96; Si42 6.99 6.85 13.85; Si49 6.08 5.06 15.09; Ge52 7.80 3.31 15.15; Ge56 3.24 2.17 15.15; O73 5.64 5.48 16.67; Br85 5.43 2.98 18.57; H86 5.51 4.17 17.69", "saddle 1": "Ge33 2.69 5.50 12.65; Ge36 5.53 2.75 12.46; Ge41 4.29 4.19 14.02; Si42 7.02 6.86 13.79; Si49 6.16 5.20 15.22; Ge52 7.81 3.36 15.26; Ge56 3.17 1.95 15.23; O73 5.76 5.92 16.65; Br85 5.30 2.91 17.42; H86 4.19 3.36 15.67", "saddle 2": "Ge33 2.74 5.50 12.59; Ge36 5.49 2.81 12.44; Ge41 4.50 4.46 13.99; Si42 6.97 6.81 13.98; Si49 6.44 5.12 15.73; Ge52 7.89 3.22 15.24; Ge56 3.12 1.90 15.27; O73 7.27 5.86 16.97; Br85 4.93 4.23 17.31; H86 3.39 3.47 14.93"}, "notes_on_the_results": {"doubts": ["By intermediate 1, Ge41–Ge56 parted too. The equation doesn't show that, and the energies include it.", "Another proposed path, which might be lower, came to nothing in DFT. A fragment took another site first."]}, "run_times": ["search for the step's paths with the learned potential PET-MAD and D3(BJ) (86 atoms): 7,276 s on 16 vCPUs (AMD EPYC).", "starts for a second search with the learned potential PET-MAD and D3(BJ) (86 atoms): 283 s on 8 vCPUs (AMD EPYC).", "searches for saddles and their ends with a learned potential, and not DFT (86 atoms): 180 s on one shared H100.", "single points on a second search's paths with the learned potential PET-MAD and D3(BJ) (86 atoms): 47 s on 4 vCPUs (AMD EPYC).", "search for the lowest product with the learned potential PET-MAD and D3(BJ) (86 atoms): 151 s on 16 vCPUs (Intel Xeon).", "first guesses at the step's saddles with the learned potential PET-MAD and D3(BJ) (86 atoms): 406 s on 16 vCPUs (AMD EPYC).", "relaxations with a learned potential, and not DFT (86 atoms): 18 s on one shared H100.", "checks of the proposed structures with the learned potential PET-MAD and D3(BJ) (86 atoms): 14 s on 8 vCPUs (Intel Xeon).", "single points of a molecule or a capped cluster in HSE06-D3(BJ), ωB97M-V, r²SCAN+rVV10, in a triple-zeta basis, in PySCF, 4 runs (29 to 31 atoms): 388 to 883 s each on 16 vCPUs (AMD EPYC, Intel Xeon).", "single points of a molecule or a capped cluster in HSE06-D3(BJ), ωB97M-V, r²SCAN+rVV10, in a triple-zeta basis, in PySCF (2 atoms): 10 s on 8 vCPUs (AMD EPYC)."]}